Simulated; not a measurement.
{"formula": "Sc3TaRu4", "space_group": "I4/mmm", "property": "relaxed structure and formation energy", "method": {"name": "r²SCAN", "program": "dft", "known_error": "On alloys and other crystals with few anions or none in our tests, it missed measured formation enthalpies by 0.05 eV per atom and volumes by 1.5% on average. Its competing phases and elements may have used one too. Put on one zero, their energies agreed within 0.13 meV per atom in nine of ten, but about one magnetic run in fifty ended in another state."}, "notes": ["A learned potential took the relaxation's first steps, and DFT finished it. No distortion of lower symmetry was looked for, except any that an order of spins or orbitals brings, so the crystal may be unstable against one.", "The values with spin–orbit coupling rest on a further run, with no atom moved. All the others leave it out.", "The hull is built from a list of measured and predicted phases of these elements, in the same method. Most of those were relaxed by a learned potential and then loosely by DFT, which in a few left the potential's cell as it was.", "In our tests the cohesive energies of 22 transition metals missed by 0.4 eV per atom on average, and a compound carries its elements' errors in proportion.", "The states at the Fermi level are averaged over about 0.1 eV.", "A label such as Sc1 counts that element's sites, in the structure's order.", "The formation energy is relative to hcp Sc (ferromagnetic in r²SCAN, unlike the real metal; the moments lower that metal by about 40 meV per Sc atom), bcc Ta and hcp Ru.", "Our list of phases has no other structure of this formula, so none was compared."], "structure": {"cell": {"a": 4.489, "c": 12.741}, "sites": [["Sc", "2a", 0, 0, 0], ["Sc", "4e", 0, 0, 0.2489], ["Ta", "2b", 0, 0, 0.5], ["Ru", "8g", 0, 0.5, 0.1206]], "relaxed_in": "r²SCAN", "before_relaxation": {"source": "a calculated one from the Alexandria database", "space_group": "I4/mmm", "cell": {"a": 4.514, "c": 12.8}, "sites": [["Sc", "2a", 0, 0, 0], ["Sc", "4e", 0, 0, 0.2489], ["Ta", "2b", 0, 0, 0.5], ["Ru", "8g", 0, 0.5, 0.1208]]}}, "values": {"formation_energy_eV_per_atom": -0.661, "energy_above_hull_meV_per_atom": 0, "cohesive_energy_eV_per_atom": 6.31, "band_gap_eV": 0.0, "states_at_fermi_level_per_eV_per_atom": 0.42, "unenhanced_sommerfeld_coefficient_mJ_per_K2_per_mol_of_atoms": 0.99, "density_g_per_cm3": 9.31, "volume_Å3_per_atom": 16.05, "magnetic_order": "none", "formation_energy_with_spin_orbit_eV_per_atom": -0.661, "band_gap_with_spin_orbit_eV": 0.0, "states_at_fermi_level_with_spin_orbit_per_eV_per_atom": 0.43, "dimensions_of_bonding": 3, "is_polar": false, "nearest_neighbours_Å": {"Sc–Ru": 2.72, "Ta–Ru": 2.72}, "neighbours": {"Sc1": "8 Ru at 2.72 Å, 2 Sc at 3.17 Å and 4 Ta at 3.17 Å", "Sc2": "8 Ru (4 at 2.78 and 4 at 2.79 Å), 5 Sc at 3.17 Å and 1 Ta at 3.20 Å", "Ta": "8 Ru at 2.72 Å and 6 Sc (4 at 3.17 and 2 at 3.20 Å)", "Ru": "6 Sc (2 at 2.72, 2 at 2.78 and 2 at 2.79 Å), 2 Ta at 2.72 Å and 5 Ru (1 at 3.07 and 4 at 3.17 Å)"}, "lowest_mixture_of_other_formulas": [{"formula": "Sc5TaRu6", "space_group": "Cmmm", "share_of_atoms": 0.5, "formation_energy_eV_per_atom": -0.63, "structure_is_from": "Alexandria"}, {"formula": "Sc2TaRu3", "space_group": "Cmmm", "share_of_atoms": 0.5, "formation_energy_eV_per_atom": -0.687, "structure_is_by_analogy": true}], "energy_above_that_mixture_meV_per_atom": -2}, "notes_on_the_results": {"notes": ["The relaxed crystal is itself among the listed phases, one from Alexandria.", "No lower state came from starting with parallel spins."]}, "run_times": {"relaxation_and_ground_state": ["The learned potential PET-MAD, first guess at the structure, which DFT may not use (8 atoms): 11 s on 4 vCPUs (AMD EPYC).", "r²SCAN single point, 5 runs (8 atoms): from 9 s (75 k-points, spin-polarised) to 24 s (800 k-points) on 4 vCPUs (AMD EPYC), summing to 70 s.", "r²SCAN relaxation (8 atoms, 288 k-points, 5 steps): 17 s on 4 vCPUs (AMD EPYC).", "r²SCAN single point with band energies (8 atoms, 400 k-points, bands at 172 k-points): 24 s on 4 vCPUs (AMD EPYC).", "r²SCAN single point with density of states (8 atoms, 147 k-points, 1,176-point k-mesh for the density of states): 12 s on 4 vCPUs (AMD EPYC).", "r²SCAN+SOC single point with density of states (8 atoms, 147 k-points, 1,176-point k-mesh for the density of states): 15 s on 16 vCPUs (AMD EPYC).", "Together these used 13 vCPU-minutes."]}}